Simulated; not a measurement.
{"formula": "TaS2", "space_group": "R-3m", "property": "Bader charges", "method": {"name": "r²SCAN+rVV10, with Bader's analysis of the density", "program": "our DFT code", "known_error": "In our tests on over 100 crystals, our DFT code's and VASP's mean charges of an element differed by 0.01 e in the median, and by about 0.3 e at most, in perchlorates, where our DFT code's match a calculation with all the electrons."}, "notes": ["A Bader charge is not an oxidation state: in a salt it's usually smaller, and in an alloy it also counts how the atoms share the space.", "Our own script averages the atoms' charges, and gives any maximum of the density on a bond between two like atoms of a non-metal or metalloid to those atoms.", "Electrons between the atoms, as in an electride, count as an atom's unless the density has a maximum there.", "The values leave out spin–orbit coupling."], "structure": {"cell": {"a": 3.365, "c": 36.175}, "sites": [["Ta", "6c", 0, 0, 0.0824], ["S", "6c", 0, 0, 0.2088], ["S", "6c", 0, 0, 0.3738]], "relaxed_in": "r²SCAN+rVV10", "starting_structure": "a calculated one from the Materials Project"}, "values": {"mean_charges_e": {"Ta": 1.97, "S": -0.98}, "mean_basin_volumes_Å3": {"Ta": 12.1, "S": 23.5}}, "ground_state": {"method": "r²SCAN+rVV10", "program": "our DFT code", "energy_above_hull_meV_per_atom": 26, "magnetic_order": "none"}, "notes_on_the_results": {"notes": ["The remaining notes are on the crystal's structure and ground state.", "The crystal lies 26 meV per atom above another structure of this formula, a measured one (COD 9007815) in space group P6_3/mmc."]}, "run_times": {"this_property": ["Our DFT code, r²SCAN+rVV10 single point with Bader charges (6 atoms, 1,024 k-points): 11 s on 4 vCPUs (AMD EPYC)."]}}